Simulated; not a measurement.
{"formula": "LaF3", "space_group": "P6_3cm", "property": "Seebeck coefficient against doping and temperature", "of": {"carriers": "electrons"}, "method": {"name": "Boltzmann equation at a constant relaxation time, on r²SCAN's bands with spin–orbit coupling", "program": "The DFT code and BoltzTraP2 26.3.1", "known_error": "In our only tests with gaps over 1 eV in r²SCAN, on three oxides and TiCoSb, whose gaps reach 2.2 eV, it fell short of all 14 measured coefficients, typically by a third."}, "notes": ["BoltzTraP2 interpolated the bands from 38 k-points that symmetry leaves distinct, and misses further points near the edges by about 1 meV.", "Each mass is that of one parabolic band with as many electrons and the same conductivity or Seebeck coefficient.", "The values without an axis are for grains of all orientations side by side.", "While one sign of carrier conducts, the coefficient depends on how the relaxation time changes with energy, and not on its length. The second set of values has scattering in proportion to the density of states, which in doped crystals missed measurements by more, nearly always falling short, and sometimes had the wrong sign.", "Doping only moves the Fermi level in the static crystal's bands, which is crude at 10²¹ per cm³. Phonon drag and polarons are left out, and whether the crystal can be so doped or so heated isn't calculated.", "The remaining notes are on the crystal's structure and ground state.", "The gap of a halide in r²SCAN is typically 25 to 35% too narrow, by our tests."], "caution": "Some of these results are doubtful; see the notes after them.", "values": {"net_doping_per_cm3": [1e+18, 1e+19, 1e+20, 1e+21], "seebeck_coefficient_microvolt_per_K": {"300 K": [-824, -626, -427, -227], "600 K": [-896, -697, -499, -300], "900 K": [-934, -736, -537, -338]}, "seebeck_coefficient_with_scattering_by_density_of_states_microvolt_per_K": {"300 K": [-790, -592, -393, -194], "600 K": [-871, -672, -474, -275], "900 K": [-912, -714, -515, -316]}, "seebeck_coefficient_by_axis_microvolt_per_K": {"a": {"300 K": [-821, -622, -424, -224], "600 K": [-889, -691, -492, -293], "900 K": [-927, -729, -530, -331]}, "c": {"300 K": [-885, -687, -489, -294], "600 K": [-963, -764, -566, -368], "900 K": [-986, -787, -589, -390]}}, "conductivity_over_relaxation_time_1e18_per_ohm_m_s": {"300 K": [0.00049, 0.0049, 0.048, 0.44], "600 K": [0.00015, 0.0014, 0.014, 0.14], "900 K": [7.3e-05, 0.00073, 0.0073, 0.071]}, "conductivity_over_relaxation_time_by_axis_1e18_per_ohm_m_s": {"a": {"300 K": [0.00069, 0.0069, 0.068, 0.62], "600 K": [0.0002, 0.002, 0.02, 0.19], "900 K": [9.6e-05, 0.00096, 0.0096, 0.093]}, "c": {"300 K": [7.5e-05, 0.00075, 0.0075, 0.071], "600 K": [3.9e-05, 0.00039, 0.0039, 0.038], "900 K": [2.6e-05, 0.00026, 0.0026, 0.026]}}, "fermi_level_above_the_conduction_band_bottom_eV": {"300 K": [-0.21, -0.15, -0.09, -0.03], "600 K": [-0.49, -0.37, -0.25, -0.13], "900 K": [-0.78, -0.61, -0.43, -0.25]}, "conductivity_mass_in_electron_masses": {"300 K": [58, 58, 59, 64], "600 K": [190, 190, 200, 200], "900 K": [390, 390, 390, 400]}, "seebeck_mass_in_electron_masses": {"300 K": [13, 13, 13, 12], "600 K": [11, 11, 11, 11], "900 K": [10, 10, 10, 9.9]}, "highest_power_factor_over_relaxation_time_1e10_W_per_m_K2_s": {"300 K": 2.3, "600 K": 1.2, "900 K": 0.81}, "doping_at_that_power_factor_per_cm3": {"300 K": 1e+21, "600 K": 1e+21, "900 K": 1e+21}, "seebeck_coefficient_at_that_power_factor_microvolt_per_K": {"300 K": -227, "600 K": -300, "900 K": -338}, "gap_of_these_bands_eV": 6.95}, "structure": {"cell": {"a": 7.179, "c": 7.348}, "sites": [["La", "6c", 0.3267, 0, 0], ["F", "2a", 0, 0, 0.0716], ["F", "4b", "1/3", "2/3", 0.4537], ["F", "6c", 0.2802, 0, 0.3312], ["F", "6c", 0.3755, 0, 0.6686]], "relaxed_in": "r²SCAN", "starting_structure": "a calculated one from the Materials Project"}, "ground_state": {"method": "r²SCAN", "program": "dft", "energy_above_hull_meV_per_atom": 0, "magnetic_order": "none"}, "notes_on_the_results": {"notes": ["The electrons are so heavy that they may hop rather than move in bands, which the calculation assumes.", "The bands have a gap of 6.95 eV, against a gap of 7.05 eV without spin–orbit coupling. r²SCAN puts empty f bands too low and filled ones too high, so these results would be unreliable if the narrow f bands of La lay near a band edge, which this calculation doesn't tell.", "Within 0.3 eV of their bottom, the conduction bands have minima at Γ (one valley), at A (one valley, 0.01 eV higher), at Γ (one valley, 0.06 eV higher), at K (one valley, 0.08 eV higher) and further off at other points. Valleys with a barrier of under 15 meV between them count as one.", "The highest power factor is sought among the dopings of 10¹⁷ to 10²¹ per cm³ that give the coefficient the carriers' own sign, and leave the Fermi level within 0.5 eV of the gap. At 300, 600 and 900 K it is still rising at one of those limits."]}, "run_times": {"this_property": ["r²SCAN+SOC single point with band energies, 2 runs (24 atoms, 48 k-points): 38 s (bands at 18 k-points) and 1.9 min (bands at 52 k-points) on 16 vCPUs (Intel Xeon).", "BoltzTraP2, band interpolation and Boltzmann transport (24 atoms, 102 bands, 38 irreducible k-points): 19 s on 4 vCPUs (AMD EPYC).", "BoltzTraP2, band interpolation and search for valleys (24 atoms, 102 bands, 38 irreducible k-points): 5 s on 4 vCPUs (AMD EPYC).", "Together these used 42 vCPU-minutes."]}}